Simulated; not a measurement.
{"material": "A free film of non-polar orthorhombic (Pbcn) Hf0.5Zr0.5O2 with (111) faces, 5 layers of cations thick, at its crystal's own lattice, with 2 × (H2O taken up) on each face of the cell", "series": ["A free film of Hf0.5Zr0.5O2 with faces that come from the fluorite cube's {111}, 5 layers of cations thick, at its crystal's own lattice, with 2 × (H2O taken up) on each face of the cell. What changes is the phase and its face.", "A free film of non-polar orthorhombic (Pbcn) Hf0.5Zr0.5O2 with (111) faces, 5 layers of cations thick, at its crystal's own lattice, with both faces ended alike. What changes is the ending.", "A free film of a compound in the phase non-polar orthorhombic (Pbcn) with (111) faces, 5 layers of cations thick, at its crystal's own lattice, with 2 × (H2O taken up) on each face of the cell. What changes is the compound.", "A free film of non-polar orthorhombic (Pbcn) Hf0.5Zr0.5O2 with (111) faces, 5 layers of cations thick, at its crystal's own lattice, with n × (H2O taken up) on each face of the cell. What changes is the number n."], "method": "Plane-wave PAW DFT in VASP 6.6.1, with static nuclei and a 600 eV cutoff, on a neutral periodic film of Hf10Zr10O44H8 with 14 Å of vacuum and a dipole correction. It was cut from the crystal's r²SCAN+rVV10 structure (indexed on a cell of 4.949, 5.694 and 5.209 Å at 90.0°, 90.0° and 90.0°), with a face of 7.185 × 7.545 Å at 116.9°. Hf and Zr fill alternate planes, which cross the film. Energies are on a 1×2 k-mesh that is shifted off Γ. Levels are on a 2×2 one with Γ, which can miss a band's edge, and so are HSE06's energies, as differences from r²SCAN+rVV10's. One-shot HSE06 is HSE06's energy and levels on r²SCAN+rVV10's orbitals, without self-consistency. There is no vibrational energy, substrate or electrode. The learned potential PET-MAD, with an electrostatic term of ours, relaxed 1348 arrangements of a face on 1 cut of the crystal, with the inside held, and then 48 whole films. It also relaxed 1 start made from the forms that like films take at another thickness or strain, in a smaller cell or in a like compound, or from its own with Hf and Zr exchanged. With steps from PET-MAD, r²SCAN+rVV10 relaxed 5 structures, and this is the lowest that keeps the phase. The others ended +0.03, +0.04, +0.11 and -1.30 eV from it. No larger cell was searched, and no other phase unless this film or a like one fell into it. Every atom was free, with no symmetry. The other functionals' values are single points on that structure and on its crystal's. By our own marks, a film keeps its phase if at most a twentieth of its middle layers' bonds break, as few are new, and as vectors they lie within 0.35 Å of the crystal's on average. A bond that moves by over 1.2 Å counts as broken.", "known_errors": ["r²SCAN+rVV10's adsorption energies of water, with no vibrations, against 10 heats measured on oxides' powders: 39% off on average (our mark is 25%), and 10 are too large in size; the changes between them are 59% off (mark 50%), and 26 of 33 go the right way. This missed our marks.", "r²SCAN+rVV10's adsorption energies of water and ammonia, with no vibrations, against 6 from thermal desorption off single faces of TiO2 and MgO: 24% off on average (our mark is 25%), and 5 are too large in size; the changes between them are 40% off (mark 50%), and 6 of 6 go the right way. This met our marks.", "r²SCAN+rVV10's surface energies with water, against 7 measured on powders: 62% off on average (our mark is 25%), and 0 are too large in size; the changes between them are 92% off (mark 50%), and 13 of 17 go the right way. This missed our marks.", "The crystals' ionisation energies in HSE06, one-shot or self-consistent, against 9 from photoemission on oxides and GaN: 7% off on average (our mark is 10%), and 3 are too large in size; the changes between them are 71% off (mark 50%), and 24 of 27 go the right way. This missed our marks.", "A search with twice the effort, from another seed, found a lower form, by over 0.02 J/m², in 3 of 34 films with an ending or moved ions that keep their phase. The largest gain was 0.09 J/m², or 8% of their mean surface energy.", "The records give the forms so found, but a film with no such start may have missed as much.", "With hydrogen on the faces, the levels depend on which of several nearly tied arrangements is lowest. In 33 of our first 94 watered films with several forms, those within 0.1 eV of each other differed by over 0.5 eV in the vacuum's step, and by up to 1.9 eV, or 30% of an ionisation energy.", "In PBEsol, Quantum ESPRESSO's energies for each area differ from VASP's by 1.1% on average, in 82 of our bare films.", "On average over the 306 of our bare Hf0.5Zr0.5O2 films that had both, one-shot HSE06 differs from self-consistent HSE06 by 0.2% in the energy for each area, +0.05 eV (+0.6%) in the ionisation energy and +0.13 eV (+2.4%) in the gap."], "doubts": ["Some of these results are doubtful; see the notes after them."], "thickness_at_the_crystal's_density_nm": 1.52, "r²SCAN+rVV10_phase": "Of the 42 bonds that its middle has as cut, it has broken 0, and it has made 0 new. As vectors they lie 0.03 Å from the crystal's. The coordination there is 5.8. So it keeps its phase. It is only metastable, as another film that was found lies 1.30 eV a cell (65 meV per cation) lower in r²SCAN+rVV10, at the same lattice. Of the 42 bonds that that one's middle has as cut, it has broken 0, and it has made 6 new. As vectors they lie 0.54 Å from the crystal's. The coordination there is 6.7. So it has left its phase, as it was cut. Of the compound's crystals that we calculated, each turned and strained to fit, the nearest to its middle is monoclinic (P2₁/c), with the atoms a root-mean-square 0.04 Å off, and the next is polar orthorhombic (Pca2₁), at 0.42 Å.", "energies": {"about": "The film's energy over that of its crystal and the gases, for the area of its two faces, so it's their mean. The cell takes up 4 H2O, as free molecules at 0 K.", "surface_energy_J_per_m2": {"r²SCAN+rVV10": 0.352, "r²SCAN": 0.236, "PBEsol": 0.152, "LDA": 0.083, "one-shot HSE06": 0.238, "spread_as_percent_of_the_main_value": 76}, "the_compound's_usual_phase": "monoclinic (P2₁/c)", "the_film's_energy_over_that_phase's_crystal_and_the_gases_meV_per_cation": {"r²SCAN+rVV10": 238.3, "r²SCAN": 178.7, "PBEsol": 192.0, "LDA": 219.5, "one-shot HSE06": 154.1}, "its_own_crystal's_part_of_that_meV_per_cation": {"r²SCAN+rVV10": 131.9, "r²SCAN": 107.4, "PBEsol": 146.2, "LDA": 194.4, "one-shot HSE06": 82.2}, "coverage": "4.14 × (H2O taken up) per nm²", "energy_of_the_change_from_the_bare_film_eV": {"for": "each (H2O taken up)", "r²SCAN+rVV10": -1.903, "r²SCAN": -1.759, "PBEsol": -1.734, "LDA": -2.143, "one-shot HSE06": -1.585, "methods_agree_on_the_sign": "yes"}}, "r²SCAN+rVV10_stress": {"about": "The film's stress beyond its crystal's, as the mean of its two faces. It's positive where a face would shrink, and x is along the cell's first axis.", "surface_stress_N_per_m": {"xx": 1.4, "yy": 0.64, "xy": -0.7}}, "levels_eV": {"the_top's_vacuum_over_the_bottom's": {"r²SCAN+rVV10": 0.17, "r²SCAN": 0.17, "PBEsol": 0.16, "LDA": 0.15}, "about_the_edges": "Against the vacuum beside each face. The film's own edges are its last filled and first empty levels, wherever in the film they lie. The crystal's edges are those of the bulk, placed by the mean potential at the middle layers' cations, so they leave out surface states and confinement.", "the_film's_own_edges": {"r²SCAN+rVV10": {"top": {"ionisation_energy": 7.63, "electron_affinity": 2.66}, "bottom": {"ionisation_energy": 7.45, "electron_affinity": 2.49}, "gap": 4.96}, "one-shot HSE06": {"top": {"ionisation_energy": 8.39, "electron_affinity": 2.2}, "bottom": {"ionisation_energy": 8.21, "electron_affinity": 2.03}, "gap": 6.18}}, "the_crystal's_edges": {"r²SCAN+rVV10": {"top": {"ionisation_energy": 7.81, "electron_affinity": 2.63}, "bottom": {"ionisation_energy": 7.64, "electron_affinity": 2.46}, "gap": 5.18}, "one-shot HSE06": {"top": {"ionisation_energy": 8.56, "electron_affinity": 2.17}, "bottom": {"ionisation_energy": 8.39, "electron_affinity": 2.0}, "gap": 6.39}}, "change_in_the_crystal's_ionisation_energy_from_the_bare_film_as_the_faces'_mean": {"r²SCAN+rVV10": -0.01, "one-shot HSE06": 0.0, "methods_agree_on_the_sign": "too close to tell"}}, "r²SCAN+rVV10_structure": {"about": "Coordinations are Hoppe's effective ones, with their weighted bond lengths. An anion's charge is Bader's, with its hydrogens'. A face's anions are those down to 1.2 Å under its outer layer of cations.", "space_group_within_0.05_A": "P1", "its_cut_leaves_two_like_faces": true, "the_crystal": {"coordination": 5.8, "bond_A": 2.089, "bader_charge_e": 2.68, "anions": ["8 O on 3 cations at 2.10 Å, -1.34 e"]}, "layers_of_cations_from_the_top": {"coordination": [5.5, 5.8, 5.8, 5.8, 5.5], "bond_A": [2.081, 2.089, 2.088, 2.089, 2.083], "bader_charge_e": [2.66, 2.68, 2.68, 2.68, 2.66]}, "spacings_between_them_A": [3.055, 3.042, 3.042, 3.054], "their_changes_from_the_crystal's_percent": [0.6, 0.2, 0.2, 0.6], "each_face's_anions_and_any_foreign_ones_inside": {"top": ["2 O on 2 cations at 2.00 Å, -1.29 e", "4 O on 3 cations at 2.12 Å, -1.35 e", "1 OH on 1 cation at 2.02 Å, -0.67 e", "1 OH on 2 cations at 2.14 Å, -0.68 e", "1 OH2 on 1 cation at 2.25 Å, +0.00 e"], "bottom": ["2 O on 2 cations at 2.00 Å, -1.29 e", "4 O on 3 cations at 2.12 Å, -1.35 e", "1 OH on 1 cation at 2.02 Å, -0.67 e", "1 OH on 2 cations at 2.15 Å, -0.68 e", "1 OH2 on 1 cation at 2.22 Å, +0.01 e"]}, "cell_A": [[7.185, 0.0, 0.0], [-3.409, 6.73, 0.0], [0.0, 0.0, 30.7]], "fractional_positions": {"H": "0.8619 0.7559 0.7715; 0.9295 0.5906 0.7557; 0.5272 0.0182 0.7543; 0.8289 0.9967 0.7538; 0.5787 0.3075 0.2458; 0.4745 0.7123 0.2445; 0.8901 0.2867 0.2442; 0.5421 0.5470 0.2285", "O": "0.9832 0.7318 0.7659; 0.6935 0.8786 0.7532; 0.4537 0.0842 0.7399; 0.0905 0.1256 0.7289; 0.8888 0.4051 0.7238; 0.4780 0.4744 0.7048; 0.2887 0.7065 0.7014; 0.8759 0.7662 0.6743; 0.7053 0.0695 0.6683; 0.3270 0.0988 0.6578; 0.1100 0.3614 0.6386; 0.7260 0.3908 0.6298; 0.5487 0.7012 0.6234; 0.1379 0.7536 0.6033; 0.9569 0.9897 0.5945; 0.5350 0.0444 0.5743; 0.3692 0.3529 0.5695; 0.9831 0.3807 0.5589; 0.7681 0.6450 0.5403; 0.3838 0.6704 0.5296; 0.2136 0.9837 0.5243; 0.7981 0.0358 0.5047; 0.6192 0.2711 0.4950; 0.1983 0.3260 0.4755; 0.0314 0.6352 0.4716; 0.6472 0.6631 0.4591; 0.4320 0.9275 0.4406; 0.0454 0.9523 0.4316; 0.8778 0.2665 0.4253; 0.4610 0.3176 0.4052; 0.2806 0.5537 0.3962; 0.8637 0.6090 0.3761; 0.6891 0.9154 0.3712; 0.3048 0.9470 0.3614; 0.0873 0.2096 0.3418; 0.7066 0.2353 0.3323; 0.5377 0.5455 0.3253; 0.1293 0.6018 0.2990; 0.9414 0.8330 0.2943; 0.5219 0.9033 0.2755; 0.3257 0.1814 0.2723; 0.9629 0.2256 0.2604; 0.7142 0.4265 0.2454; 0.4208 0.5704 0.2348", "Zr": "0.1541 0.9074 0.7071; 0.1455 0.3837 0.7028; 0.8168 0.6695 0.6065; 0.8121 0.1631 0.6061; 0.4802 0.4488 0.5063; 0.4758 0.9500 0.5062; 0.1394 0.7283 0.4092; 0.1397 0.2303 0.4071; 0.7916 0.0057 0.3075; 0.8120 0.5188 0.3069", "Hf": "0.6171 0.2941 0.6923; 0.6003 0.7824 0.6920; 0.2719 0.0709 0.5926; 0.2710 0.5708 0.5910; 0.9346 0.3510 0.4937; 0.9315 0.8530 0.4935; 0.5995 0.1381 0.3939; 0.5958 0.6323 0.3932; 0.2652 0.9208 0.2979; 0.2584 0.3969 0.2932"}}, "notes_on_the_results": {"doubts": ["Any faces with which it leaves its phase are passed over, so its faces needn't be those that it has at other thicknesses.", "The bare film that its change counts from is only metastable, 0.29 J/m² over one that has left the phase, in r²SCAN+rVV10.", "No barrier towards the lower film was calculated, so this one may only rest on a shoulder on the way there."]}, "run_times": ["a crystal's r²SCAN+rVV10 relaxation in VASP, with steps from PET-MAD, 5 runs (12 to 24 atoms): 246 to 776 s each on 16 vCPUs (AMD EPYC, Intel Xeon).", "a search of the faces with the learned potential PET-MAD, 5 runs (60 to 72 atoms): 283 to 1,613 s each on 16 vCPUs (AMD EPYC, Intel Xeon).", "a film's r²SCAN+rVV10 relaxation in VASP, with steps from PET-MAD, 14 runs (60 to 72 atoms): 413 to 2,339 s each on 16 vCPUs (AMD EPYC, Intel Xeon).", "relaxations with the learned potential PET-MAD, 4 runs (60 to 72 atoms): 55 to 135 s each on 8 vCPUs (AMD EPYC).", "a film's single points in VASP, in r²SCAN+rVV10, r²SCAN, PBEsol and the LDA, with Bader's charges by critic2, 2 runs (60 to 72 atoms): 1,195 to 1,913 s each on 16 vCPUs (AMD EPYC, Intel Xeon).", "a film's one-shot HSE06 single point in VASP, after one in r²SCAN+rVV10 (72 atoms): 1,339 s on 32 vCPUs (AMD EPYC).", "a crystal's single points in VASP, in r²SCAN+rVV10, r²SCAN, PBEsol and the LDA, with Bader's charges by critic2 (12 atoms): 237 s on 8 vCPUs (AMD EPYC).", "a crystal's one-shot HSE06 single point in VASP, after one in r²SCAN+rVV10, 3 runs (12 atoms): 189 to 350 s each on 8 vCPUs (AMD EPYC).", "a crystal's single points in VASP, in r²SCAN+rVV10, r²SCAN, PBEsol and the LDA, with Bader's charges by critic2, 2 runs (12 atoms): 199 to 322 s each on 16 vCPUs (AMD EPYC, Intel Xeon).", "a film's one-shot HSE06 single point in VASP, after one in r²SCAN+rVV10 (60 atoms): 1,715 s on 16 vCPUs (AMD EPYC).", "a molecule's r²SCAN+rVV10 relaxation in VASP, and its single points in the other functionals (3 atoms): 457 s on 16 vCPUs (AMD EPYC)."]}